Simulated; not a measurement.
{"formula": "K3VO3S", "space_group": "P2_1/m", "property": "point defect", "of": {"defect": "O vacancy", "site": ["O", "4f", 0.0485, 0.5161, 0.2425]}, "method": {"name": "DD-RSH-CAM supercell at one k-point, with the atoms held where r²SCAN left them after a search in PBEsol, and corrected for its size", "program": "VASP 6.6.1, with our DFT code for the band gap and the permittivities, and pydefect 0.10.1 for the correction", "known_error": "Seven anion vacancies' levels were 0.2 eV from measured ones on average."}, "notes": ["Charges from +2 to −2 were calculated, in a supercell of 64 atoms whose images lie 11.3 Å apart. There, at one mean-value k-point, away from Γ, VASP relaxed nine defect structures with PBEsol, and then, with r²SCAN, the best at each charge that the defect held. A relaxation stops, often at its first step in the second functional, once it is predicted to gain under 4 meV more in the first or 8 meV in the second, and that gain is counted. One that runs out of steps may have up to 50 meV left. The size correction (after Kumagai and Oba) uses a static permittivity of 5.9 to 7.6 by axis. Of two sites it is on the one that is lowest at a charge of +2, by 0.06 eV in PBEsol. Its other charges were started only there, and on another site its levels may differ.", "VASP then ran DD-RSH-CAM on three of the defect's structures and on the perfect cell, with the atoms held. Those are the states that were stable in r²SCAN or might become so, and the hybrid hasn't tested any other charge. The valence-band top is the perfect cell's highest level, moved by r²SCAN's step from its k-point to the true top, and the gap of 6.4 eV is DD-RSH-CAM's by our DFT code. DD-RSH-CAM's share of exact exchange falls from 100% at short range to 34% at long range, which is the inverse of the crystal's electronic permittivity, and is half way between at 0.4 Å. Where a band edge is made of d levels whose shell isn't full, DD-RSH-CAM's gap can be far too wide: by 1 to 3 eV in the monoxides from MnO to NiO (Liu et al., 2020, J. Phys.: Condens. Matter 32, 015502). In our tests it is 0.7 eV too wide in TiO₂, whose shell is empty, and in LiCoO₂, whose cobalt has no moment, it is 6.5 eV where HSE06 gives 4.2.", "The remaining notes are on the crystal's structure and ground state.", "In a chromate or an alkali metal's vanadate, the gap in r²SCAN can be too wide, as four were by 15 to 23% in our tests."], "caution": "Some of these results are doubtful; see the notes after them.", "structure": {"cell": {"a": 6.595, "b": 5.872, "c": 8.77, "beta": 103.12}, "sites": [["K", "2e", 0.1865, 0.25, 0.0313], ["K", "2e", 0.2551, 0.25, 0.4996], ["K", "2e", 0.7194, 0.25, 0.223], ["V", "2e", 0.8019, 0.25, 0.709], ["O", "2e", 0.6891, 0.25, 0.5157], ["O", "4f", 0.0485, 0.5161, 0.2425], ["S", "2e", 0.5556, 0.25, 0.8475]], "relaxed_in": "r²SCAN", "starting_structure": "a calculated one from the Materials Project"}, "values": {"host_band_gap_eV": 6.41, "stable_charges": [1, 0], "transition_levels": [{"charges": "+1/0", "above_valence_band_eV": 3.33, "below_conduction_band_eV": 3.09}]}, "ground_state": {"method": "r²SCAN", "program": "our DFT code", "energy_above_hull_meV_per_atom": 0, "magnetic_order": "none"}, "notes_on_the_results": {"notes": ["As the Fermi level rises through the gap, the defect's charge goes from +1 to 0. (+1/0) lies 3.33 eV above the valence-band top and 3.09 eV below the conduction-band bottom. No negative state was found to be stable in the gap.", "Counting from the valence-band top, the study from r²SCAN's energies, in HSE06's gap of 4.3 eV, has (+1/0) at 2.31 eV. That puts (+1/0) 2.03 eV below HSE06's conduction-band bottom.", "At a charge of +1, with one unpaired electron and 78% of the atoms' spin on one V, its nearest V (at first 1.69 Å away) moves about 0.2 Å outwards. At a charge of 0, its nearest V (at first 1.69 Å away) moves about 0.2 Å outwards.", "At a charge of 0, DD-RSH-CAM leaves a force of 1.6 eV/Å, net of any in the perfect cell, on an atom, so that state might gain up to some tenths of an eV by relaxing."]}, "run_times": {"this_property": ["Our DFT code, r²SCAN DFPT permittivity and Born charges with their ground state (16 atoms, 36 k-points, further k-points of its own for the field's response): 12 s on 16 vCPUs (AMD EPYC).", "Our DFT code, RPA@r²SCAN dielectric matrix at one q-point with its ground state (16 atoms, 2 k-points, 1,380 empty bands, 150 eV screening cutoff): 55 s on 16 vCPUs (Intel Xeon).", "Our DFT code, DD-RSH-CAM single point (16 atoms, 18 k-points): 49 s on 16 vCPUs (Intel Xeon).", "Our DFT code, DD-RSH-CAM's screened stand-in single point with band energies (16 atoms, 18 k-points, bands at 3 k-points): 71 s on 16 vCPUs (AMD EPYC).", "Our DFT code, r²SCAN single point (16 atoms, 36 k-points): 10 s on 4 vCPUs (Intel Xeon).", "Our DFT code, HSE06 single point with band energies (16 atoms, 18 k-points, bands at 3 k-points): 74 s on 16 vCPUs (AMD EPYC).", "Our DFT code, r²SCAN single point with band energies (16 atoms, 75 k-points, bands at 4 k-points): 15 s on 4 vCPUs (Intel Xeon).", "Our DFT code, r²SCAN DFPT Γ-point phonons, permittivity and Born charges with their ground state (16 atoms, 36 k-points, further k-points of its own for the field's response): 24 s on 16 vCPUs (AMD EPYC).", "pydefect, finite-size charge corrections, 13 runs: 2 to 4 s each on 4 vCPUs, summing to 38 s.", "Its runs, timed or not, include those on the perfect crystal, and the semilocal search for the defect's structures."]}}